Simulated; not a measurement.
{"formula": "Sc3ZnGa3Ge2", "space_group": "P-62m", "property": "Bader charges", "method": {"name": "r²SCAN, with Bader's analysis of the density", "program": "our DFT code", "known_error": "In our tests on over 100 crystals, our DFT code's and VASP's mean charges of an element differed by 0.01 e in the median, and by about 0.3 e at most, in perchlorates, where our DFT code's match a calculation with all the electrons."}, "notes": ["A Bader charge is not an oxidation state: in a salt it's usually smaller, and in an alloy it also counts how the atoms share the space.", "Our own script averages the atoms' charges, and gives any maximum of the density on a bond between two like atoms of a non-metal or metalloid to those atoms.", "Electrons between the atoms, as in an electride, count as an atom's unless the density has a maximum there."], "values": {"mean_charges_e": {"Sc": 1.48, "Zn": -0.49, "Ga": -0.34, "Ge": -1.46}, "mean_basin_volumes_Å3": {"Sc": 11.9, "Zn": 16.2, "Ga": 18.8, "Ge": 24.8}}, "structure": {"cell": {"a": 6.825, "c": 3.916}, "sites": [["Sc", "3f", 0.3982, 0, 0], ["Zn", "1a", 0, 0, 0], ["Ga", "3g", 0.7503, 0, 0.5], ["Ge", "2d", "1/3", "2/3", 0.5]], "relaxed_in": "r²SCAN", "starting_structure": "a calculated one from the Alexandria database"}, "ground_state": {"method": "r²SCAN", "program": "our DFT code", "energy_above_hull_meV_per_atom": 58, "magnetic_order": "none"}, "run_times": {"this_property": ["Our DFT code, r²SCAN single point with Bader charges (9 atoms, 832 k-points): 26 s on 4 vCPUs (AMD EPYC)."]}}